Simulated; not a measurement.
{"formula": "LuMnF7", "space_group": "P2_1/m", "property": "effective masses", "method": {"name": "r²SCAN+U without spin–orbit coupling or phonons, as the bare bands' conductivity masses, averaged over each edge's carriers at 300 K", "program": "The DFT code and BoltzTraP2 26.3.1"}, "notes": ["A carrier's mass is the harmonic mean over directions.", "The distance to the next band is the least at one k-point, among the states within 0.1 eV of the edge.", "The masses are averaged over magnetic domains.", "Spin–orbit coupling on its heavy atoms can change the masses markedly.", "r²SCAN puts lutetium's filled 4f level too high, so it may form the valence top here or mix into it, where a real crystal's doesn't.", "The moments are held in their order, which a real crystal may have lost at 300 K. Another order, even of nearly the same energy, can halve or double a heavy mass.", "Values are capped at 50 mₑ. A heavier mass is only rough, and the interpolation's noise can make it far too light.", "These masses can depend strongly on the U, and with the same U two codes differed by a quarter in one of our tests. Real carriers in such a crystal may hop as small polarons, which are left out.", "The remaining notes are on the crystal's structure and ground state.", "In our tests on five chlorides and bromides, the gap in r²SCAN with a U was up to 1.5 eV too narrow. We have tested no fluoride, whose gap may be several eV too narrow.", "r²SCAN+U can choose the wrong magnetic order, or give one to a crystal that really has none."], "caution": "Some of these results are doubtful; see the notes after them.", "structure": {"cell": {"a": 5.689, "b": 5.469, "c": 7.906, "beta": 104.28}, "sites": [["Lu", "2e", 0.1513, 0.25, 0.1982], ["Mn", "2e", 0.32, 0.25, 0.7255], ["F", "2a", 0, 0, 0], ["F", "2e", 0.2792, 0.25, 0.4896], ["F", "2e", 0.3747, 0.25, 0.9571], ["F", "4f", 0.0924, 0.0119, 0.7], ["F", "4f", 0.4474, 0.5172, 0.2599]], "relaxed_in": "r²SCAN+U (U = 1.7 eV on Mn)", "starting_structure": "a guess, made by putting other elements into another crystal's structure, and relaxing or resizing it with learned potentials"}, "values": {"electron_mass_mₑ": 6.0, "electron_masses_by_direction_mₑ": {"along a": 3.9, "along b": 4.3, "normal to the ab plane": "over 50"}, "electron_density_of_states_mass_mₑ": 8.2, "effective_density_of_conduction_states_at_300_K_per_cm3": 5.9e+20, "distance_to_the_next_conduction_band_of_its_spin_eV": 0.0, "hole_mass_mₑ": 14, "hole_masses_by_direction_mₑ": {"at 2° from c": 12, "along b": 13, "at 2° from the normal to the bc plane": 17}, "hole_density_of_states_mass_mₑ": 9.4, "effective_density_of_valence_states_at_300_K_per_cm3": 7.2e+20, "distance_to_the_next_valence_band_of_its_spin_eV": 0.01}, "ground_state": {"method": "r²SCAN+U", "program": "dft", "energy_above_hull_meV_per_atom": 0, "magnetic_order": "antiferromagnetic"}, "notes_on_the_results": {"notes": ["Electrons: 3.94 mₑ along a, 4.30 along b and 70 normal to the ab plane, with a harmonic mean of 5.99. Their density-of-states mass, with all bands and valleys, is 8.25 mₑ. At the edge's own wavevector, the next band of its spin lies 0.01 eV higher. Among the states within 0.1 eV of the edge, that vertical distance falls to zero.", "The magnetic cell is twice as large as the crystal's primitive cell. That folds the bands, so the next band can be the same one, brought from another wavevector."], "on_the_method": {"known_error": "We have no test on magnets or on bands as narrow as its electrons' and holes', whose masses depend strongly on the functional and the U, and whose real carriers often hop as small polarons."}}, "run_times": {"this_property": ["r²SCAN+U single point with band energies, 7 runs (36 atoms, 105 k-points, spin-polarised): from 71 s (bands at 143 k-points) to 4.5 min (bands at 160 k-points) on 16 vCPUs, summing to 20 min.", "BoltzTraP2, band interpolation and Boltzmann transport (36 atoms, 50 bands, 320 irreducible k-points): 14 s on 4 vCPUs (Intel Xeon).", "Together these used 5.3 vCPU-hours."]}}